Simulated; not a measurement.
{"formula": "Cs2KZn2F7", "space_group": "I4/mmm", "property": "spin–orbit splittings at the band edges", "method": {"name": "r²SCAN with spin–orbit coupling", "program": "dft", "known_error": "In our tests on 11 semiconductors with no atom heavier than tellurium, r²SCAN's split-off energies were typically 5% under the measured ones (in Carrier and Wei, arXiv:cond-mat/0403409), while its gaps are usually too narrow, and its spin splittings have had only one test against measurement (Sakano et al., arXiv:1205.3005)."}, "notes": ["The bands, and so the gap, were made self-consistent with spin–orbit coupling, with no atom moved.", "The crystal has an inversion, which with time reversal keeps every level twofold, so no band's spins are split.", "Coordinates of k are in the reciprocal axes of the conventional cell.", "The remaining notes are on the crystal's structure and ground state.", "The gap of a halide in r²SCAN is typically 25 to 35% too narrow, by our tests."], "structure": {"cell": {"a": 4.167, "c": 22.664}, "sites": [["Cs", "4e", 0, 0, 0.1835], ["K", "2a", 0, 0, 0], ["Zn", "4e", 0, 0, 0.4122], ["F", "2b", 0, 0, 0.5], ["F", "4e", 0, 0, 0.3241], ["F", "8g", 0, 0.5, 0.0861]], "relaxed_in": "r²SCAN", "starting_structure": "a calculated one from the Alexandria database"}, "values": {"r²SCAN_gap_without_the_coupling_eV": 5.03, "r²SCAN_gap_with_the_coupling_eV": 5.02, "valence_top_at": "near k = (0.5, 0.5, 0.08)", "conduction_bottom_at": "Γ", "valence_spin_splitting_meV": 0, "valence_spin_splitting_coefficient_α_eV_Å": 0, "conduction_spin_splitting_meV": 0, "conduction_spin_splitting_coefficient_α_eV_Å": 0}, "ground_state": {"method": "r²SCAN", "program": "dft", "energy_above_hull_meV_per_atom": 8, "magnetic_order": "none"}, "notes_on_the_results": {"notes": ["Without the coupling, the valence edge at the zone-boundary point k = (0.5, 0.5, 0) has three levels within 59 meV. With it, the second pair of levels there lies 57 meV lower than the first, and the third 60 meV lower. The closest fit to one threefold level has a split-off energy of 1.8 meV. That doesn't count as a value, since unrelated levels can fit so small an energy by chance.", "Without the coupling, the conduction edge isn't a threefold level that lies clear of the other bands, so it gets no split-off energy."]}, "run_times": {"this_property": ["r²SCAN+SOC single point with band energies (12 atoms, 49 k-points, with a search for the band edges over many further k-points): 13 s on 16 vCPUs (Intel Xeon)."]}}